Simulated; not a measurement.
{"formula": "Zr4IrCu", "space_group": "I422", "property": "plasma frequency and Fermi velocity", "method": {"name": "r²SCAN", "program": "The DFT code and BoltzTraP2 26.3.1", "known_error": "In our tests on 28 metals, its plasma frequencies missed the measured ones by 13% in the median and were mostly too high, most of all in the magnets Fe and FeSn, at 1.7 and 2.6 times the measured."}, "notes": ["BoltzTraP2 interpolated the bands from 2844 irreducible k-points. The sums over the Fermi surface are at 300 K, without spin–orbit coupling. The plasma frequency is Drude's, unscreened. All electrons are taken to have one mean free path λ, which isn't calculated. Correlations that make electrons heavier are left out."], "structure": {"cell": {"a": 6.612, "c": 5.344}, "sites": [["Zr", "8j", 0.1629, 0.6629, 0.25], ["Ir", "2a", 0, 0, 0], ["Cu", "2b", 0, 0, 0.5]], "relaxed_in": "r²SCAN", "starting_structure": "a calculated one, made by putting other elements into a structure from the Materials Project or the Crystallography Open Database and relaxing it with the learned potential PET-OMat"}, "values": {"plasma_frequency_eV": 2.55, "rms_fermi_velocity_1e5_m_per_s": 2.14, "resistivity_times_mean_free_path_1e-16_ohm_m2": 18.2, "lowest_plasma_frequency_eV": 2.41, "highest_plasma_frequency_eV": 2.81, "resistivity_times_mean_free_path_along_best_axis_1e-16_ohm_m2": 15.9, "resistivity_times_mean_free_path_along_worst_axis_1e-16_ohm_m2": 19.6}, "ground_state": {"method": "r²SCAN", "program": "dft", "energy_above_hull_meV_per_atom": 20, "magnetic_order": "none"}, "notes_on_the_results": {"notes": ["The plasma frequency is 2.41 eV in the ab plane and 2.81 along c, with a root mean square of 2.55. On their own k-mesh, these sums have 1.05 states per eV and atom at the Fermi level.", "The resistivity times λ is 19.6 × 10⁻¹⁶ Ω m² in the ab plane and 15.9 along c, with a harmonic mean of 18.2."]}, "run_times": {"this_property": ["r²SCAN single point with band energies, 2 runs (6 atoms, 360 k-points): 15 s (bands at 75 k-points) and 18 s (bands at 163 k-points) on 4 vCPUs (AMD EPYC).", "r²SCAN single point with band energies, 8 runs (6 atoms, 360 k-points): from 13 s (bands at 405 k-points) to 23 s (bands at 1,422 k-points) on 16 vCPUs, summing to 2.4 min.", "BoltzTraP2, band interpolation and Boltzmann transport, 5 runs (6 atoms, 7 bands): from 4 s (75 irreducible k-points) to 72 s (2,844 irreducible k-points) on 4 vCPUs (AMD EPYC), summing to 95 s.", "Together these used 47 vCPU-minutes."]}}